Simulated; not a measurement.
{"formula": "Ni3Ir2Pt2", "space_group": "C2/m", "property": "relaxed structure and formation energy", "method": {"name": "r²SCAN", "program": "dft", "known_error": "On magnetic metals in our tests, it missed measured formation enthalpies by 0.08 eV per atom and volumes by 2% on average. Its competing phases and elements may have used any of our builds. Put on one zero, their energies agreed within 0.13 meV per atom in nine of ten, but about one magnetic run in fifty ended in another state."}, "notes": ["A learned potential took the relaxation's first steps, and DFT finished it. No distortion of lower symmetry was looked for, except any that an order of spins or orbitals brings, so the crystal may be unstable against one.", "The values with spin–orbit coupling rest on a further run, with no atom moved and the spins started along c. All the others leave it out.", "The hull is built from a list of measured and predicted phases of these elements, in the same method. Most of those were relaxed by a learned potential and then loosely by DFT, which in a few left the potential's cell as it was.", "In our tests the cohesive energies of 22 transition metals missed by 0.4 eV per atom on average, and a compound carries its elements' errors in proportion.", "The states at the Fermi level are averaged over about 0.1 eV.", "A label such as Ni1 counts that element's sites, in the structure's order.", "The formation energy is relative to ferromagnetic fcc Ni, fcc Ir and fcc Pt.", "Our list of phases has no other structure of this formula, so none was compared.", "r²SCAN can give a metal moments that are too large, or that the real one lacks, and can choose the wrong order."], "structure": {"cell": {"a": 8.446, "b": 3.761, "c": 5.882, "beta": 98.62}, "sites": [["Ni", "2a", 0, 0, 0], ["Ni", "4i", 0.2885, 0, 0.8564], ["Ir", "4i", 0.1435, 0, 0.4293], ["Pt", "4i", 0.4244, 0, 0.2663]], "relaxed_in": "r²SCAN", "before_relaxation": {"source": "a calculated one from the Alexandria database", "space_group": "C2/m", "cell": {"a": 8.539, "b": 3.804, "c": 5.841, "beta": 97.57}, "sites": [["Ni", "2a", 0, 0, 0], ["Ni", "4i", 0.2842, 0, 0.8562], ["Ir", "4i", 0.1444, 0, 0.4288], ["Pt", "4i", 0.4272, 0, 0.267]]}}, "values": {"formation_energy_eV_per_atom": 0.001, "energy_above_hull_meV_per_atom": 83, "cohesive_energy_eV_per_atom": 5.65, "band_gap_eV": 0.0, "states_at_fermi_level_per_eV_per_atom": 1.13, "unenhanced_sommerfeld_coefficient_mJ_per_K2_per_mol_of_atoms": 2.66, "density_g_per_cm3": 17.09, "volume_Å3_per_atom": 13.2, "magnetic_order": "ferromagnetic", "kind_of_order_is_decided_in_this_method": true, "net_moment_μB_per_formula_unit": 4.14, "formation_energy_with_spin_orbit_eV_per_atom": -0.001, "band_gap_with_spin_orbit_eV": 0.0, "states_at_fermi_level_with_spin_orbit_per_eV_per_atom": 1.19, "dimensions_of_bonding": 3, "is_polar": false, "nearest_neighbours_Å": {"Ni–Pt": 2.51, "Ni–Ir": 2.62}, "neighbours": {"Ni1": "4 Pt at 2.59 Å, 2 Ir at 2.63 Å and 6 Ni (4 at 2.64 and 2 at 2.70 Å) [cuboctahedron]", "Ni2": "4 Pt (1 at 2.51 and 3 at 2.63 Å), 3 Ir (1 at 2.62 and 2 at 2.64 Å) and 5 Ni (2 at 2.64, 2 at 2.67 and 1 at 2.70 Å) [cuboctahedron]", "Ir": "4 Ni (1 at 2.62, 1 at 2.63 and 2 at 2.64 Å), 3 Ir (2 at 2.65 and 1 at 2.68 Å) and 5 Pt (1 at 2.69, 2 at 2.71 and 2 at 2.72 Å) [cuboctahedron]", "Pt": "6 Ni (1 at 2.51, 2 at 2.59 and 3 at 2.63 Å), 5 Ir (1 at 2.69, 2 at 2.71 and 2 at 2.72 Å) and 1 Pt at 2.85 Å [cuboctahedron]"}, "lowest_mixture_of_other_formulas": [{"formula": "NiPt", "space_group": "P4/mmm", "share_of_atoms": 0.429, "formation_energy_eV_per_atom": -0.132, "structure_is_from": "the Materials Project"}, {"formula": "Ni3Pt", "space_group": "Pm-3m", "share_of_atoms": 0.286, "formation_energy_eV_per_atom": -0.09, "structure_is_from": "the Materials Project"}, {"formula": "Ir", "share_of_atoms": 0.286}], "energy_above_that_mixture_meV_per_atom": 83}, "run_times": {"relaxation_and_ground_state": ["The learned potential PET-OMat, first guess at the structure, which DFT may not use (7 atoms): 13 s on 4 vCPUs (AMD EPYC).", "r²SCAN single point, 3 runs: from 9 s (7 atoms, 96 k-points, spin-polarised) to 13 s (14 atoms, 48 k-points, spin-polarised) on 4 vCPUs (AMD EPYC), summing to 32 s.", "r²SCAN single point, 33 runs (spin-polarised): from 7 s (7 atoms, 576 k-points, light settings) to 73 s (14 atoms, 648 k-points) on 16 vCPUs, summing to 12 min.", "r²SCAN relaxation, 6 runs (spin-polarised): from 16 s (7 atoms, 480 k-points, 6 steps) to 76 s (28 atoms, 120 k-points, 6 steps) on 16 vCPUs, summing to 3.5 min.", "r²SCAN single point with band energies (7 atoms, 1,296 k-points, bands at 642 k-points, spin-polarised): 20 s on 16 vCPUs (AMD EPYC).", "r²SCAN single point with density of states (7 atoms, 240 k-points, 1,920-point k-mesh for the density of states, spin-polarised): 15 s on 16 vCPUs (AMD EPYC).", "r²SCAN+SOC single point with density of states (7 atoms, 240 k-points, 1,920-point k-mesh for the density of states): 42 s on 16 vCPUs (AMD EPYC).", "Together these used 4.5 vCPU-hours."]}}